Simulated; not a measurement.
{"material": "amorphous SrTiO₃", "defect": "Ba in place of Sr", "method": "These results are calculated by density functional theory, in the hybrid HSE06 unless a key names another functional. The film is modelled by 6 periodic cells, with no surface, which were chosen from 8 for a low energy and a wide gap. First the learned potential PET-MAD-S 1.6 quenched them from the melt at about 60 K/ps, with springs to keep hot anions from pairing. r²SCAN then aged each by keeping whichever of over 100 local disturbances lowered it, and r²SCAN+rVV10 relaxed it to zero stress. Plain r²SCAN then relaxed its atoms once more. Each site is a random Sr atom of a cell. The film only relaxes about the defect, and isn't melted or annealed with it, so an impurity that was there during growth may be bonded otherwise. Our plane-wave PAW DFT code relaxed each charge at fixed volume and spin, first in r²SCAN (500 eV) from distorted starts and from the neighbouring charges' structures, and then in HSE06 (450 eV) from the best of those, at Γ. Spin–orbit coupling and zero-point motion are left out. Charged cells have Kumagai and Oba's correction, and vertical levels that of Gake et al., both in our own code, with the film's dielectric constants from perturbation theory in r²SCAN, at Γ in one to three of its cells.", "known_error": "In our tests, mostly on vacancies, H and main-group guests in oxides and nitrides, a site's thermodynamic level in HSE06 moved by 0.05 eV in VASP at the same structures (root mean square), by 0.2 in a cell four times as large, and by 0.2 with 60% more starts, which moved a mean of six sites by 0.1. Most hardly moved, and a few by 1 eV or more. Those starts moved HSE06's vertical levels by 0.4 eV, and formation energies in both HSE06 and r²SCAN by 0.2, apart from two sites in Si₃N₄. Where we compared them, HSE06's gaps of such cells lay from about 1.5 eV under measured ones (SiO₂ and AlN) to about 1 over (Nb₂O₅), so whether a level near an edge is in a real film's gap isn't settled.", "check_against_measurements": "In HSE06, eleven vertical levels in amorphous oxides were 0.9 eV from measured absorption, photoemission and detrapping energies (root mean square), which misses our bar of 0.6, though an absorption also has the attraction that these leave out. The error in a change was 1.2 eV, against 2.1 for predicting none. HSE06's thermodynamic levels in two silicate glasses failed against redox potentials in melts: under 80% of pairs were in order, and changes were worse than predicting none. A melt compensates each charge and these cells don't, and the errors follow the defect's charge, by about 1 eV for each unit.", "definitions": "A level is the Fermi level at which two relaxed charges are equal in energy, whatever barrier lies between them. A vertical level keeps the atoms of its first charge, and has no attraction between electron and hole. Each method's edges are its own highest filled and lowest empty levels of the same cell with nothing added. They can be tail states, and they and the film's own traps can lie on the miscoordinated atoms that a fast quench leaves. U is the level at which a charge gains an electron less that at which it loses one. It is given only at sites where every carrier is on or beside the defect, and the spin on the Ba changes in both steps with no bond between anions made or broken, so its mean needn't be the difference of the mean levels. A carrier counts as spread if under about half of it lies in a sphere of 15 atoms' volume. So small a cell can't hold a shallow, hydrogen-like state. A state with no unpaired electron is spin-restricted. Each method has its own state of each charge, which is the lowest that it found, except that one with a spread carrier has to be 0.7 eV lower to count, and one with a carrier trapped elsewhere 0.5 eV. Charges that weren't tried can be lower, as the film itself can trap further carriers. A bond is any contact within 0.45 Å of the covalent radii's sum that no third atom bridges at over 80°. Formation energies have the Fermi level at the method's own valence edge, and exchange atoms with bcc Ba and fcc Sr. They leave out what the glass itself gained, where undoing the defect shows a gain. If the Ba held all the change, its formal valence would be the charge plus 2. An atom's spin or share is that in its Voronoi cell.", "charges_tried": ["+1", "0", "−1"], "site": "4 of 6", "place_angstrom": [5.73, 2.47, 8.61], "bonds_of_the_Sr_that_was_there_in_r2scan": "O at 2.38, O at 2.47, O at 2.57, O at 2.58, O at 2.58, O at 2.66, O at 2.71, O at 2.72, O at 2.96 Å", "the_host_cells_atoms_by_number_of_bonds_in_r2scan": {"O": {"2": 1, "3": 5, "4": 33, "5": 22, "6": 2}, "Sr": {"6": 5, "7": 6, "8": 7, "9": 2, "11": 1}, "Ti": {"5": 8, "6": 13}}, "structure_before_relaxing_made_from_the_r2scan_host": {"lattice_angstrom": [[11.623, 0.086, 0.203], [0.08, 11.155, -0.234], [0.199, -0.234, 11.164]], "positions_angstrom": {"O1": [11.11, 8.14, 3.81], "O2": [3.4, 0.65, 3.55], "O3": [3.21, 3.46, 8.65], "O4": [3.97, 2.57, 1.75], "O5": [3.68, 6.94, 3.27], "O6": [11.49, 10.85, 5.06], "O7": [1.55, 6.43, 5.13], "O8": [6.95, 2.61, 6.33], "O9": [7.47, 6.14, 0.04], "O10": [7.49, 2.05, 10.64], "O11": [10.13, 10.28, 2.56], "O12": [7.24, 10.14, 2.81], "O13": [3.81, 10.5, 0.5], "O14": [6.5, 9.75, 10.36], "O15": [1.1, 6.54, 2.18], "O16": [7.29, 4.49, 8.95], "O17": [10.37, 5.46, 4.07], "O18": [10.84, 2.61, 5.48], "O19": [9.62, 5.87, 9.47], "O20": [6.92, 5.01, 4.86], "O21": [10.44, 7.16, 7.26], "O22": [8.85, 0.82, 4.83], "O23": [1.67, 3.46, 6.58], "O24": [8.97, 4.5, 6.59], "O25": [1.11, 10.82, 2.01], "O26": [4.11, 9.79, 8.97], "O27": [4.5, 1.27, 10.24], "O28": [3.69, 7.41, 7.59], "O29": [6.47, 0.23, 7.85], "O30": [5.44, 8.29, 1.17], "O31": [1.37, 2.44, 2.83], "O32": [5.07, 9.1, 5.41], "O33": [5.28, 3.84, 10.75], "O34": [1.53, -1.08, 10.09], "O35": [9.07, 6.86, 1.97], "O36": [2.56, 4.17, 11.43], "O37": [2.23, 0.94, 8.79], "O38": [6.06, 7.23, 9.67], "O39": [6.73, 4.07, 1.74], "O40": [2.04, 1.56, 0.28], "O41": [11.88, 12.34, 7.32], "O42": [1.95, 9.81, 7.21], "O43": [1.0, 7.49, 8.68], "O44": [10.41, 7.88, -0.2], "O45": [7.34, 1.69, 2.69], "O46": [6.11, 0.27, 5.12], "O47": [1.86, 9.1, 3.93], "O48": [3.98, 2.0, 6.27], "O49": [5.12, 4.59, 7.12], "O50": [0.36, 3.55, 9.21], "O51": [10.92, 9.75, 8.68], "O52": [8.57, 8.22, 9.12], "O53": [8.54, 11.24, 0.61], "O54": [9.89, 2.08, 2.1], "O55": [6.88, 7.75, 4.09], "O56": [3.34, 7.62, 10.31], "O57": [10.95, 5.43, 1.13], "O58": [10.36, 1.29, 10.52], "O59": [9.04, 1.12, 7.44], "O60": [7.16, 6.52, 7.28], "O61": [9.22, 3.81, 11.27], "O62": [7.91, 9.56, 5.97], "O63": [3.8, 4.24, 4.76], "Sr64": [2.61, 4.55, 2.73], "Sr65": [7.93, 8.8, 0.78], "Sr66": [4.36, 5.59, 9.25], "Sr67": [5.87, 0.79, 0.88], "Sr68": [6.24, 6.29, 2.4], "Sr69": [6.28, 8.84, 7.84], "Sr70": [0.44, 8.44, 6.09], "Sr71": [8.75, 7.08, 5.44], "Sr72": [4.78, 6.62, 5.5], "Sr73": [0.3, 2.85, 11.68], "Sr74": [4.07, -0.26, 6.91], "Sr75": [9.58, 3.28, 8.81], "Sr76": [4.07, 9.48, 2.87], "Sr77": [11.09, 10.5, 0.31], "Sr78": [11.42, 5.0, 6.3], "Sr79": [5.34, 2.36, 4.06], "Sr80": [8.9, 3.42, 4.0], "Sr81": [13.21, 1.59, 5.3], "Sr82": [8.6, 10.82, 9.1], "Sr83": [1.09, 6.52, -0.32], "Ti84": [5.09, 8.64, 10.75], "Ti85": [7.66, 6.33, 9.13], "Ti86": [6.98, 4.16, 0.04], "Ti87": [10.41, 7.78, 8.99], "Ti88": [8.44, 0.3, 2.99], "Ti89": [7.17, 4.59, 6.58], "Ti90": [0.86, 10.81, 8.22], "Ti91": [10.32, 1.08, 6.12], "Ti92": [1.6, 2.68, 8.3], "Ti93": [11.67, 9.97, 3.46], "Ti94": [2.65, 8.35, 8.69], "Ti95": [6.72, 9.48, 4.64], "Ti96": [7.35, 0.8, 6.34], "Ti97": [3.55, 3.05, 0.04], "Ti98": [3.61, 3.7, 6.47], "Ti99": [8.92, 1.93, 0.59], "Ti100": [10.75, 6.55, 2.76], "Ti101": [1.93, 7.31, 3.64], "Ti102": [9.43, 5.97, 0.23], "Ti103": [2.33, 1.12, 2.14], "Ti104": [3.28, 11.07, 10.12], "Ba105": [5.73, 2.47, 8.61]}}, "gap_in_hse06_ev": 4.8, "gap_in_r2scan_ev": 3.43, "levels": [{"charges": "+1/0", "above_valence_edge_in_hse06_ev": 1.16, "below_conduction_edge_in_hse06_ev": 3.64, "above_valence_edge_in_r2scan_ev": 0.51, "notes_on_hse06": ["Here a carrier lies mainly on the film's atoms beyond the defect's first neighbours at charge +1, in a trap that the film has anyway or that the defect made."]}, {"charges": "0/−1", "above_valence_edge_in_hse06_ev": 4.04, "below_conduction_edge_in_hse06_ev": 0.76, "above_valence_edge_in_r2scan_ev": 3.33, "notes_on_hse06": ["Here a carrier lies mainly on the film's atoms beyond the defect's first neighbours at charge −1, in a trap that the film has anyway or that the defect made."]}], "states_in_hse06": [{"charge": "+1", "unpaired_electrons": 1, "carriers": "some trapped elsewhere in the film", "lowest_of_the_charges_tried_at_fermi_levels": "below 1.16 eV", "formation_energy_in_r2scan_ev": 0.23, "correction_included_in_hse06_ev": 0.14, "bonds_of_the_added_Ba": "O at 2.45, O at 2.54, O at 2.64, O at 2.75, O at 2.77, O at 2.77, O at 2.77, O at 2.84, O at 2.96 Å", "atoms_with_most_spin": [{"atom": "O45", "spin": 0.74, "from_the_added_atom_angstrom": 5.7, "bonds": "Ti at 1.98, Sr at 2.46, Sr at 2.48, Sr at 2.79 Å"}, {"atom": "O12", "spin": 0.23, "from_the_added_atom_angstrom": 6.6, "bonds": "Ti at 1.88, Ti at 2.06, Sr at 2.47, Sr at 2.75 Å"}], "other_minima": [{"uncorrected_energy_over_this_in_hse06_ev": 0.39, "unpaired_electrons": 1}, {"uncorrected_energy_over_this_in_hse06_ev": 0.77, "unpaired_electrons": 1, "carriers": "on or beside the defect"}], "unpaired_electrons_tried_in_either_method": [1], "starts": {"HSE06": 3, "r²SCAN": 9}, "largest_force_ev_per_angstrom": 0.03, "relaxed_positions_of_atoms_that_moved_over_0.15_angstrom": {"O2": [3.3, 0.57, 3.64], "O3": [3.14, 3.6, 8.61], "O4": [3.94, 2.6, 1.94], "O8": [6.93, 2.64, 6.17], "O12": [7.22, 10.55, 2.73], "O20": [6.83, 5.27, 4.87], "O27": [4.46, 1.31, 10.41], "O28": [3.78, 7.6, 7.57], "O31": [1.26, 2.39, 2.93], "O32": [5.2, 8.95, 5.15], "O33": [5.33, 3.88, 10.95], "O35": [9.21, 6.89, 1.86], "O37": [2.07, 1.07, 8.99], "O39": [6.97, 4.09, 1.86], "O40": [2.06, 1.52, 0.43], "O42": [1.96, 9.96, 7.22], "O44": [10.51, 7.8, -0.29], "O45": [7.15, 1.66, 2.79], "O54": [9.65, 2.01, 2.19], "O55": [7.27, 8.05, 3.57], "Sr64": [2.46, 4.51, 2.84], "Sr65": [7.89, 8.82, 1.1], "Sr68": [6.13, 6.28, 2.51], "Sr72": [4.49, 6.58, 5.54], "Sr74": [4.15, -0.39, 6.72], "Sr77": [11.1, 10.32, 0.26], "Sr79": [5.17, 2.28, 4.14], "Sr80": [8.79, 3.51, 4.08], "Ti88": [8.7, 0.44, 2.93], "Ti89": [7.1, 4.72, 6.55], "Ti95": [6.81, 9.55, 4.48], "Ti97": [3.61, 3.05, 0.25]}}, {"charge": "0", "unpaired_electrons": 0, "lowest_of_the_charges_tried_at_fermi_levels": "above 1.16 eV and below 4.04 eV", "formation_energy_in_r2scan_ev": 0.74, "bonds_of_the_added_Ba": "O at 2.45, O at 2.56, O at 2.65, O at 2.71, O at 2.75, O at 2.76, O at 2.77, O at 2.81, O at 2.98 Å", "unpaired_electrons_tried_in_either_method": [0], "starts": {"HSE06": 1, "r²SCAN": 8}, "largest_force_ev_per_angstrom": 0.014, "relaxed_positions_of_atoms_that_moved_over_0.15_angstrom": {"O4": [3.96, 2.64, 1.91], "O27": [4.46, 1.32, 10.43], "O33": [5.28, 3.92, 10.91], "O37": [2.17, 1.02, 8.9], "O39": [6.89, 4.14, 1.81], "Sr64": [2.46, 4.51, 2.86], "Sr68": [6.07, 6.28, 2.39], "Ti97": [3.59, 3.09, 0.23]}}, {"charge": "−1", "unpaired_electrons": 1, "carriers": "some trapped elsewhere in the film", "lowest_of_the_charges_tried_at_fermi_levels": "above 4.04 eV", "formation_energy_in_r2scan_ev": 4.08, "correction_included_in_hse06_ev": 0.0, "bonds_of_the_added_Ba": "O at 2.45, O at 2.56, O at 2.64, O at 2.71, O at 2.74, O at 2.75, O at 2.76, O at 2.82, O at 2.99 Å", "atoms_with_most_spin": [{"atom": "Ti102", "spin": 0.8, "from_the_added_atom_angstrom": 5.9, "bonds": "O at 1.92, O at 1.96, O at 2.06, O at 2.07, O at 2.07, O at 2.31 Å"}], "unpaired_electrons_tried_in_either_method": [1], "starts": {"HSE06": 2, "r²SCAN": 11}, "largest_force_ev_per_angstrom": 0.044, "relaxed_positions_of_atoms_that_moved_over_0.15_angstrom": {"O3": [3.14, 3.58, 8.58], "O4": [3.95, 2.66, 1.91], "O15": [1.12, 6.69, 2.15], "O27": [4.44, 1.32, 10.44], "O33": [5.28, 3.9, 10.9], "O37": [2.17, 1.02, 8.9], "O39": [6.86, 4.12, 1.83], "O44": [10.49, 7.98, -0.29], "Sr64": [2.43, 4.54, 2.86], "Sr68": [6.09, 6.29, 2.36], "Ti97": [3.59, 3.1, 0.23]}}]}